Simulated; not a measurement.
{"material": "amorphous SiO₂/largely crystalline HfO₂ with an oxide layer of 50% Hg and 50% Sn", "family": "dipole layers between amorphous silica and largely crystalline hafnia", "design": {"dopant": "Hg", "codopant": "Sn", "share": 50}, "added_cations_1e14_per_cm2": {"Hg": 3.63, "Sn": 3.63}, "method": "Learned potentials made this structure. NEP89 quenched the two films, and PET-MAD relaxed them, and then, with every mass set to 25 u, melted the middle of the stack at 5000 K, held it at 3200 K for 4.5 ps, cooled it to 1400 K in 9 ps and then to 100 K, and relaxed it. r²SCAN at 500 eV (PAW, Γ point, dipole correction) then relaxed it for up to 12 steps, towards 0.12 eV/Å. Atoms tagged 0 stayed where the potentials put them, and those tagged 2 moved as one body. The undoped stacks' and crystalline oxides' values were calculated beforehand in the DFT code, with the same PAW files. A threshold shift is the vacuum step of a blank, which is the same stack with a layer of HfO₂, less this stack's.", "check_against_measurements": "This method missed its check: for six elements, differences between mean shifts were 0.32 V off, where 0.25 was allowed and predicting no change gives 0.44. That supports a large change's direction, and not its size. The other quantities are unchecked. No measured shift was compared for Hg. No measured shift was compared for Sn.", "limits": "There is no silicon channel, gate metal or fixed charge, and the layer was put at the interface by hand. The potentials have no explicit long-range electrostatics. PET-MAD's energies favour large dipoles more than r²SCAN's do, so it probably exaggerates differences between layers. The slab's free faces can set its gap. The melt's height is fixed by an assumed volume for each oxide, which the added thickness mostly repeats.", "note": "This is one small glass. Its step scatters from glass to glass by 0.6 to 1.2 V, depending on the layer, so only the mean of many is a prediction. A state's shares are as the DFT code divides it among the atoms, and another division would give other shares.", "zero_of_the_shifts": "The blank only adds HfO₂ to HfO₂, which should shift nothing, yet its vacuum step lies 0.26 ± 0.05 V from that of the stack with no layer, for an unknown cause. So the zero of these shifts is unsure by about that much, and those from the blank were mostly more negative than the measured ones.", "threshold_shift_of_all_cells_V": {"mean": -0.387, "standard_error": 0.074, "cells": 104, "mean_from_the_stack_with_no_layer": -0.126}, "r2SCAN": {"vacuum_step_hafnia_less_silica_eV": -1.554, "slab_gap_eV": 1.433, "highest_filled_state_shares": {"O": 0.85, "Si": 0.03, "Hf": 0.0, "Hg": 0.12, "Sn": 0.0}, "lowest_empty_state_shares": {"O": 0.48, "Si": 0.01, "Hf": 0.02, "Hg": 0.4, "Sn": 0.08}, "threshold_shift_V": -0.275, "largest_force_left_eV_per_angstrom": 0.447, "dopants": {"Hg": {"effective_coordination_number": 2.72, "oxygen_bond_angstrom": 2.116, "share_of_its_oxygens_on_Si": 0.56, "share_of_its_oxygens_on_Hf": 0.33}, "Sn": {"effective_coordination_number": 4.8, "oxygen_bond_angstrom": 2.001, "share_of_its_oxygens_on_Si": 0.53, "share_of_its_oxygens_on_Hf": 0.33}}, "Si_O_Si_bridges": 42, "oxygens_on_one_Si": 12, "O_O_bonds": 0}, "structure_from_the_learned_potentials": {"cell_angstrom": [10.5, 10.5, 29.0], "elements": "O O Si O O Si O O O O Si Si O Si O O Si Si Si O Si O O O Si Si O O O O Si Si O O O O Si O O O O O Si O Si Si O Si O O O O Si O O O O O O O O Si O Si Si Si O O Si O O O O O Hf O O O O O O Hf Hf Hf Hf O Hf Hf O O O O O O O Hf O Hf O O O O O O Hf O Hf Hf O O Hf O Hf O O O O O Hf Hf Hf O O Hf O O O Hf O O O Hf Hf O O Hf O O O O Hf Hf O O O O O Hg O Sn O Hg O Hg Sn O O O Hg Sn Sn O O O", "tags": "10011100110111100111001010010100011010000001010000110001011001111111010121122121211112211111222221211221122211222122111111112222111221221211222211111111111111111111", "positions_angstrom": [[9.808, 6.542, 16.167], [4.109, 6.675, 7.327], [1.584, 4.051, 7.851], [7.177, 9.756, 16.34], [7.714, 5.158, 10.967], [1.338, 4.127, 11.005], [2.352, 7.379, 5.574], [8.678, 5.124, 7.468], [4.16, 1.518, 10.246], [8.898, 3.186, 9.535], [1.629, 8.667, 6.295], [7.87, 3.137, 14.454], [9.274, 0.53, 14.202], [1.107, 9.366, 9.205], [5.67, 8.972, 11.839], [1.655, 8.47, 7.921], [7.398, 9.168, 8.384], [1.482, 8.755, 12.092], [6.942, 9.899, 11.402], [4.772, 2.672, 12.523], [3.836, 0.393, 6.152], [2.869, 3.189, 7.383], [3.718, 7.262, 11.224], [0.127, 3.354, 7.686], [3.869, 5.83, 11.955], [7.943, 5.652, 6.104], [7.91, 9.407, 5.284], [10.105, 9.93, 9.108], [6.96, 10.434, 7.464], [1.265, 8.415, 10.51], [5.672, 6.67, 7.747], [6.789, 10.482, 5.843], [5.194, 10.15, 5.602], [1.984, 0.242, 9.337], [8.177, 9.546, 12.347], [5.534, 3.272, 6.509], [9.443, 9.72, 13.338], [0.074, 8.82, 5.807], [6.182, 8.06, 8.443], [6.534, 6.389, 6.416], [7.602, 4.289, 5.231], [2.514, 9.981, 5.9], [3.943, 3.288, 6.153], [4.157, 9.448, 9.797], [9.007, 8.393, 6.01], [4.155, 8.801, 11.283], [3.984, 0.674, 7.758], [2.973, 6.073, 6.322], [8.116, 2.613, 7.134], [3.692, 1.853, 5.399], [2.484, 4.997, 11.812], [1.709, 4.299, 9.443], [9.042, 3.619, 7.982], [3.614, 4.779, 5.499], [7.008, 1.477, 5.198], [5.143, 5.233, 11.218], [8.846, 6.849, 5.457], [1.382, 2.583, 11.495], [10.347, 4.686, 11.332], [8.65, 8.45, 7.608], [5.913, 5.393, 8.715], [3.592, 0.387, 9.289], [0.336, 9.824, 12.506], [8.89, 4.745, 12.058], [5.374, 2.11, 11.174], [6.291, 4.758, 10.221], [6.805, 4.312, 14.808], [6.133, 3.158, 10.159], [7.038, 2.917, 5.968], [7.526, 9.62, 9.905], [1.665, 5.462, 7.073], [6.494, 0.936, 11.431], [0.39, 6.074, 23.795], [8.853, 1.235, 17.991], [2.425, 4.358, 19.648], [8.031, 7.816, 21.786], [5.31, 0.82, 21.982], [6.912, 1.765, 14.69], [8.075, 2.564, 23.741], [3.981, 9.601, 20.131], [0.385, 2.574, 23.8], [5.155, 9.574, 18.461], [2.465, 7.826, 19.63], [10.323, 6.064, 18.331], [5.032, 6.04, 18.332], [0.383, 9.577, 23.802], [6.783, 4.315, 23.368], [7.623, 7.766, 19.687], [9.16, 9.669, 20.036], [6.23, 7.765, 18.128], [9.107, 5.873, 13.203], [9.046, 4.352, 18.218], [8.031, 4.313, 21.783], [8.075, 9.56, 23.747], [5.31, 4.32, 21.978], [1.533, 7.826, 23.372], [0.06, 0.822, 21.984], [2.466, 0.844, 19.634], [2.781, 7.831, 21.786], [3.897, 2.526, 20.179], [0.96, 7.849, 18.153], [8.031, 0.812, 21.788], [5.31, 7.823, 21.98], [9.17, 2.549, 20.147], [5.095, 2.582, 18.57], [0.058, 7.825, 21.986], [4.195, 2.571, 22.267], [6.781, 7.816, 23.371], [1.02, 4.35, 18.012], [4.518, 5.848, 16.325], [1.531, 0.825, 23.376], [8.08, 6.06, 23.741], [9.446, 2.569, 22.27], [6.597, 2.591, 20.012], [5.634, 2.568, 23.795], [2.826, 9.576, 23.746], [3.754, 4.195, 18.208], [1.33, 6.073, 19.827], [7.673, 4.346, 19.656], [10.436, 9.574, 18.43], [10.358, 2.679, 18.487], [3.795, 0.823, 18.135], [6.23, 0.897, 18.193], [7.699, 0.871, 19.651], [2.782, 4.323, 21.782], [2.831, 6.075, 23.736], [2.828, 2.578, 23.744], [9.448, 6.069, 22.269], [9.145, 6.122, 20.098], [6.629, 9.575, 19.885], [3.87, 6.071, 20.074], [9.444, 9.572, 22.273], [6.78, 0.815, 23.373], [8.885, 7.772, 18.132], [5.638, 6.069, 23.792], [4.198, 6.072, 22.264], [6.565, 6.044, 19.908], [0.06, 4.32, 21.984], [0.909, 0.885, 18.195], [1.459, 9.591, 19.917], [1.536, 4.322, 23.371], [4.194, 9.572, 22.271], [5.633, 9.568, 23.799], [2.781, 0.829, 21.789], [2.997, 2.858, 15.175], [1.355, 2.63, 19.912], [6.976, 7.369, 15.021], [9.604, 1.295, 9.56], [3.778, 7.921, 18.152], [8.423, 0.789, 15.987], [9.51, 8.365, 14.274], [2.342, 5.239, 15.394], [6.243, 4.276, 18.138], [4.938, 2.313, 14.87], [5.747, 5.945, 14.816], [8.956, 2.776, 15.626], [8.452, 3.405, 12.934], [4.25, 5.963, 13.532], [2.219, 2.519, 13.324], [8.422, 8.163, 16.113], [0.086, 6.591, 14.289], [9.785, 9.712, 16.546], [1.391, 7.447, 13.039], [2.97, 9.469, 12.207]]}, "structure_after_r2SCAN": {"cell_angstrom": [10.5, 10.5, 29.0], "elements": "O O Si O O Si O O O O Si Si O Si O O Si Si Si O Si O O O Si Si O O O O Si Si O O O O Si O O O O O Si O Si Si O Si O O O O Si O O O O O O O O Si O Si Si Si O O Si O O O O O Hf O O O O O O Hf Hf Hf Hf O Hf Hf O O O O O O O Hf O Hf O O O O O O Hf O Hf Hf O O Hf O Hf O O O O O Hf Hf Hf O O Hf O O O Hf O O O Hf Hf O O Hf O O O O Hf Hf O O O O O Hg O Sn O Hg O Hg Sn O O O Hg Sn Sn O O O", "tags": "10011100110111100111001010010100011010000001010000110001011001111111010121122121211112211111222221211221122211222122111111112222111221221211222211111111111111111111", "positions_angstrom": [[9.722, 7.327, 15.87], [4.109, 6.675, 7.327], [1.584, 4.051, 7.851], [7.127, 10.752, 15.829], [7.807, 5.406, 10.685], [1.368, 4.44, 10.972], [2.352, 7.379, 5.574], [8.678, 5.124, 7.468], [4.0, 1.842, 10.12], [8.918, 3.209, 9.547], [1.629, 8.667, 6.295], [8.067, 4.085, 14.474], [9.538, 1.408, 13.916], [1.145, 9.388, 9.203], [5.873, 9.11, 11.934], [1.655, 8.47, 7.921], [7.398, 9.168, 8.384], [1.612, 9.093, 12.104], [6.977, 10.175, 11.327], [4.579, 2.836, 12.477], [3.836, 0.393, 6.152], [2.869, 3.189, 7.383], [3.89, 7.489, 11.205], [0.127, 3.354, 7.686], [3.974, 6.058, 11.935], [7.943, 5.652, 6.104], [7.91, 9.407, 5.284], [10.136, 9.921, 9.131], [6.96, 10.434, 7.464], [1.368, 8.552, 10.594], [5.672, 6.67, 7.747], [6.789, 10.482, 5.843], [5.194, 10.15, 5.602], [2.017, 0.261, 9.355], [8.375, 10.372, 12.079], [5.534, 3.272, 6.509], [9.597, 10.555, 13.1], [0.074, 8.82, 5.807], [6.182, 8.06, 8.443], [6.534, 6.389, 6.416], [7.602, 4.289, 5.231], [2.514, 9.981, 5.9], [3.943, 3.288, 6.153], [4.359, 9.744, 9.919], [9.007, 8.393, 6.01], [4.348, 9.015, 11.352], [3.984, 0.674, 7.758], [2.973, 6.073, 6.322], [8.116, 2.613, 7.134], [3.692, 1.853, 5.399], [2.576, 5.278, 11.72], [1.754, 4.348, 9.428], [9.042, 3.619, 7.982], [3.614, 4.779, 5.499], [7.008, 1.477, 5.198], [5.314, 5.446, 11.335], [8.846, 6.849, 5.457], [1.242, 2.979, 11.648], [10.46, 5.22, 11.183], [8.65, 8.45, 7.608], [5.913, 5.393, 8.715], [3.601, 0.538, 9.291], [0.549, 10.289, 12.414], [8.977, 5.372, 11.804], [5.207, 2.309, 11.114], [6.327, 4.906, 10.211], [7.046, 5.26, 14.853], [6.14, 3.322, 10.252], [7.038, 2.917, 5.968], [7.51, 9.705, 9.88], [1.665, 5.462, 7.073], [6.219, 1.07, 11.337], [0.099, 7.116, 23.558], [8.729, 2.025, 17.763], [2.21, 5.367, 19.448], [7.739, 8.858, 21.549], [5.019, 1.862, 21.744], [7.146, 2.7, 14.504], [7.784, 3.606, 23.503], [3.68, 10.637, 19.905], [0.094, 3.616, 23.563], [4.88, 10.622, 18.296], [2.196, 8.847, 19.415], [10.121, 7.08, 18.062], [4.855, 7.141, 18.184], [0.092, 10.619, 23.564], [6.492, 5.357, 23.131], [7.414, 8.81, 19.45], [8.883, 10.631, 19.78], [6.026, 8.86, 17.876], [8.944, 6.824, 12.581], [8.889, 5.368, 17.992], [7.739, 5.355, 21.545], [7.784, 10.603, 23.509], [5.018, 5.362, 21.741], [1.241, 8.868, 23.135], [-0.231, 1.864, 21.747], [2.218, 1.904, 19.401], [2.489, 8.873, 21.548], [3.618, 3.582, 19.935], [0.708, 8.885, 17.967], [7.739, 1.854, 21.551], [5.018, 8.865, 21.743], [8.907, 3.549, 19.824], [4.924, 3.589, 18.383], [-0.233, 8.867, 21.748], [3.903, 3.613, 22.03], [6.49, 8.858, 23.134], [0.902, 5.373, 17.53], [4.482, 6.857, 16.156], [1.239, 1.867, 23.138], [7.788, 7.102, 23.504], [9.155, 3.612, 22.032], [6.362, 3.599, 19.797], [5.342, 3.61, 23.558], [2.535, 10.618, 23.508], [3.578, 5.222, 17.998], [1.068, 7.028, 19.55], [7.476, 5.376, 19.428], [10.236, 10.657, 18.232], [10.093, 3.667, 18.108], [3.602, 1.86, 17.953], [6.053, 1.905, 17.921], [7.476, 1.872, 19.418], [2.49, 5.365, 21.545], [2.54, 7.117, 23.499], [2.537, 3.62, 23.506], [9.157, 7.111, 22.032], [8.894, 7.163, 19.843], [6.357, 10.611, 19.686], [3.607, 7.1, 19.849], [9.153, 10.614, 22.035], [6.488, 1.857, 23.135], [8.629, 8.651, 17.813], [5.346, 7.111, 23.555], [3.907, 7.114, 22.026], [6.332, 7.099, 19.672], [-0.231, 5.362, 21.747], [0.758, 1.902, 17.891], [1.194, 10.649, 19.696], [1.244, 5.365, 23.133], [3.902, 10.614, 22.033], [5.342, 10.61, 23.561], [2.49, 1.871, 21.551], [3.16, 3.328, 15.165], [1.059, 3.705, 19.562], [6.951, 8.178, 14.71], [9.628, 1.311, 9.498], [3.557, 8.931, 17.967], [8.558, 1.62, 15.674], [9.368, 9.267, 14.1], [2.575, 5.419, 15.922], [6.061, 5.295, 17.931], [5.12, 2.937, 14.694], [5.752, 6.707, 14.698], [9.162, 3.635, 15.641], [8.734, 4.286, 13.01], [4.237, 6.183, 13.546], [2.184, 2.999, 13.397], [8.226, 9.103, 15.878], [-0.367, 7.451, 13.959], [9.726, 10.548, 16.291], [1.398, 7.889, 13.203], [3.141, 9.665, 12.267]]}, "run_times": ["melt and quench of 2 cells with the learned potential PET-MAD, 64 runs (164 atoms): 2,399 to 5,592 s each on 4 vCPUs (AMD EPYC, Intel Xeon).", "r²SCAN relaxation, 123 runs (164 atoms): 128 to 1,615 s each on 16 vCPUs (AMD EPYC, Intel Xeon).", "HSE06 single point, 4 runs (164 atoms): 412 to 1,012 s each on 16 vCPUs (AMD EPYC, Intel Xeon)."]}